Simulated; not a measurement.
{"formula": "Sc4CO3", "space_group": "Pm-3m", "property": "Bader charges", "method": {"name": "r²SCAN, with Bader's analysis of the density", "program": "our DFT code", "known_error": "In our tests on over 100 crystals, our DFT code's and VASP's mean charges of an element differed by 0.01 e in the median, and by about 0.3 e at most, in perchlorates, where our DFT code's match a calculation with all the electrons."}, "notes": ["A Bader charge is not an oxidation state: in a salt it's usually smaller, and in an alloy it also counts how the atoms share the space.", "Our own script averages the atoms' charges, and gives any maximum of the density on a bond between two like atoms of a non-metal or metalloid to those atoms.", "Electrons between the atoms, as in an electride, count as an atom's unless the density has a maximum there."], "structure": {"cell": {"a": 4.499}, "sites": [["Sc", "1a", 0, 0, 0], ["Sc", "3c", 0, 0.5, 0.5], ["C", "1b", 0.5, 0.5, 0.5], ["O", "3d", 0.5, 0, 0]], "relaxed_in": "r²SCAN", "starting_structure": "a calculated one from the Alexandria database"}, "values": {"mean_charges_e": {"Sc": 1.73, "C": -2.27, "O": -1.55}, "mean_basin_volumes_Å3": {"Sc": 9.3, "C": 16.5, "O": 12.4}}, "ground_state": {"method": "r²SCAN", "program": "our DFT code", "energy_above_hull_meV_per_atom": 28, "magnetic_order": "none"}, "run_times": {"this_property": ["Our DFT code, r²SCAN single point with Bader charges (8 atoms, 11×11×11 k-mesh): 8 s on 4 vCPUs (AMD EPYC)."]}}